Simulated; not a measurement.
{"formula": "InSb", "space_group": "F-43m", "property": "a dopant's or impurity's charge states, levels and formation energy", "of": {"defect": "Se on Sb's site"}, "series": ["Guests on Sb's site in InSb (F-43m)", "Se on Sb's site in different crystals"], "results": {"r²SCAN+rVV10": {"method": {"name": "r²SCAN+rVV10 supercell at one k-point, searched from several starting structures in PBEsol, corrected for its size, and set against HSE06's band edges, with the energies of the states that are stable or nearly so from a larger supercell of 128 atoms at four k-points", "program": "VASP 6.6.1 for the supercells and the alignment of the band edges, and our DFT code for the host's permittivities, gap in HSE06 and competing phases, with our own scripts for the search, the relaxations and the size correction", "known_error": "As it's run here, 16 levels of single donors were 0.12 eV from measured ones on average, or 39% of their mean depth. It gave no value for 4 more, which may be the harder ones. For impurities of all sorts it missed our pass mark in Ge, since it lacked over a fifth of the levels and it often mistook the change from one guest to another: 29 levels were 24% of the gap off on average, and mostly too high. The tests of the method as it's run here weren't blind: the calculation, and our rules for which values count, were refined after results on those cases had been seen, though nothing was fitted to them. With earlier builds and no larger supercell, a blind test missed our pass mark on 20 donors, whose depths were 0.15 eV from measured ones on average (75% of the mean depth). Formation energies were checked only for 8 interstitial 3d metals in Si, and were 0.43 eV (16%) from measured ones on average, and mostly too low.", "formation_energies": "They are VASP's, all lowered by 0.01 eV, which is our DFT code's difference from it on single points at a charge of +1, each with its own elements. That is because VASP's PAW files here are lighter."}, "values": {"host_band_gap_in_HSE06_eV": 0.36, "stable_charges": [1, 0], "further_charges_may_be_stable": true, "transition_levels": [{"charges": "+1/0", "rests_on": "a hydrogen-like model with r²SCAN's band mass", "above_valence_band_eV": 0.36, "below_conduction_band_eV": 0.0, "kind": "shallow donor"}], "formation_energy_with_fermi_level_at_valence_band_top_eV": {"+1": -0.02, "0": 0.34}, "formation_energy_with_fermi_level_in_mid_gap_eV": 0.16, "growth_for_these_energies": {"favours_the_defect": "most", "chemical_potentials_from_elements_at_0_K_eV": {"Se": -1.31, "Sb": -0.41}, "in_equilibrium_with": ["solid InSe from the Materials Project"]}}, "bader_charges": {"method": "Bader's partition of r²SCAN+rVV10's density in our DFT code, on VASP's structures and spins, in units of e. They are usually much smaller than formal charges.", "by_the_cell's_charge": {"+1": {"guest": -0.85, "atom_that_it_replaces": -0.53, "nearest_neighbours": [{"element": "In", "count": 4, "mean_charge": 0.66, "in_the_perfect_crystal": 0.53}]}}}, "second_code": {"method": "Our DFT code repeated the stable states in r²SCAN+rVV10 as single points on VASP's structures and spins, with its own PAW files and its own energies of the elements. It then searched each for a lower electronic state, with the spin free and the atoms held. The structures, the band edges, any change in a larger supercell and any hydrogen-like estimate are taken from the first calculation, so those aren't checked.", "formation_energy_from_the_elements_in_mid_gap": {"VASP_eV": -0.72, "dft_eV": -0.74, "difference_as_percent": -1.9}, "search_by_charge": {"+1": "It found no state more than 0.05 eV lower."}}}, "HSE06": {"method": {"name": "HSE06 supercell at one k-point, with the atoms relaxed from where r²SCAN+rVV10 left them after a search in PBEsol, and corrected for its size, with r²SCAN+rVV10's changes of energy in a larger supercell of 128 atoms at four k-points", "program": "Our DFT code, after the semilocal runs in VASP 6.6.1, with our own scripts for the search, the relaxations and the size correction", "known_error": "As it's run here, 19 levels of single donors were 0.10 eV from measured ones on average, or 32% of their mean depth. It gave no value for 1 more, which may be the harder ones. For impurities of all sorts it missed our pass mark in Ge, since it lacked over a fifth of the levels and it often mistook the change from one guest to another: 30 levels were 24% of the gap off on average, and mostly too high. The tests of the method as it's run here weren't blind: the calculation, and our rules for which values count, were refined after results on those cases had been seen, though nothing was fitted to them. With an earlier build of VASP, no larger supercell and the atoms held, a blind test missed our pass mark on 20 donors, whose depths were 0.13 eV from measured ones on average (59% of the mean depth)."}, "values": {"host_band_gap_eV": 0.36, "stable_charges": [1, 0], "further_charges_may_be_stable": true, "transition_levels": [{"charges": "+1/0", "rests_on": "a hydrogen-like model with r²SCAN's band mass", "above_valence_band_eV": 0.36, "below_conduction_band_eV": 0.0, "kind": "shallow donor"}]}}, "DD-RSH-CAM": {"method": {"name": "DD-RSH-CAM supercell at one k-point, with the atoms relaxed from where r²SCAN+rVV10 left them after a search in PBEsol, and corrected for its size, with r²SCAN+rVV10's changes of energy in a larger supercell of 128 atoms at four k-points", "program": "Our DFT code, after the semilocal runs in VASP 6.6.1, with our own scripts for the search, the relaxations and the size correction", "known_error": "As it's run here, 20 levels of single donors were 0.15 eV from measured ones on average, or 50% of their mean depth, and mostly too deep. For impurities of all sorts it missed our pass mark in Ge, since it lacked over a fifth of the levels and it often mistook the change from one guest to another: 30 levels were 23% of the gap off on average, and mostly too high. The tests of the method as it's run here weren't blind: the calculation, and our rules for which values count, were refined after results on those cases had been seen, though nothing was fitted to them. With an earlier build of VASP, no larger supercell and the atoms held, a blind test missed our pass mark on 17 donors, whose depths were 0.19 eV from measured ones on average (79% of the mean depth)."}, "values": {"host_band_gap_eV": 0.44, "stable_charges": [1, 0], "further_charges_may_be_stable": true, "transition_levels": [{"charges": "+1/0", "rests_on": "a hydrogen-like model with r²SCAN's band mass", "above_valence_band_eV": 0.44, "below_conduction_band_eV": 0.0, "kind": "shallow donor"}]}}}, "agreement": "The functionals r²SCAN+rVV10, HSE06 and DD-RSH-CAM agree that this defect can turn positive (a donor level), and that it is stable at a charge of +1 and 0. A level counts here however deep it is, and needn't dope the crystal. Further charges may be stable in each. The one level that can be compared is (+1/0): r²SCAN+rVV10, HSE06 and DD-RSH-CAM make it shallow by the same hydrogen-like model, and differ by under 1% of the gap. These results aren't independent: the hybrids start from r²SCAN+rVV10's structures and spins, or from each other's, and try no other charge, and r²SCAN+rVV10 takes HSE06's band edges.", "formation_energy_from_the_elements_in_mid_gap": {"about": "The guest comes from its element at 0 K, and any atom that it replaces returns to its own, so no compound limits their chemical potentials. The Fermi level is in the middle of HSE06's gap, and each method has its own lowest charge there. The elements have r²SCAN's structures and magnetic orders in each method, but for weak moments and moves worth under 0.05 eV, and any change that r²SCAN found in a larger supercell is added in each. Unless it's noted otherwise, the r²SCAN and rev-vdW-DF2 values are VASP's, shifted by our DFT code's difference from it on single points in r²SCAN. The HSE06 value comes from the same code and supercells as its levels, with no dispersion forces. The rev-vdW-DF2 value comes from single points in VASP on r²SCAN's structures and spins, at each charge within 0.5 eV of the lowest in r²SCAN. HSE06's and rev-vdW-DF2's formation energies haven't been checked against measurements.", "r²SCAN+rVV10": {"program": "VASP, shifted towards our DFT code", "charge": 1, "energy_eV": -0.74}, "HSE06": {"program": "our DFT code", "charge": 1, "energy_eV": -0.68, "by_charge_with_fermi_level_at_valence_band_top_eV": {"+1": -0.86}}, "rev-vdW-DF2": {"program": "VASP, shifted towards our DFT code", "charge": 1, "energy_eV": -0.79}, "agreement": {"on_the_sign": "they agree", "spread_eV": 0.11, "spread_as_percent_of_the_mean_size": 15}}, "explaining_quantities": {"about": "These are for the first supercell, and the charges that came out stable, except those whose energy is only an estimate. Each functional relaxes from the last one's structure, and stops once it's predicted to gain under 8 meV more (16 in r²SCAN, after its first step), so distances may be a few hundredths of an Å off its own minimum, or still the last one's. One k-point can split bonds that should be equal, by as much as 6% for a soft centre in a narrow gap, and so a splitting of that size doesn't show a real distortion. A guest's move off its site may be false too. Orbitals are Kohn–Sham ones at the supercell's one k-point, which misses the band edges, and count from that functional's own valence-band top with no correction for the cell's charge, so they aren't transition levels. The nearest atoms needn't all be bonded.", "host_band_edges_on_r²SCAN+rVV10's_structure_with_the_mean_potentials_aligned": {"r²SCAN+rVV10": {"valence_band_top_eV": 0.0, "conduction_band_bottom_eV": 0.11}, "HSE06": {"valence_band_top_eV": -0.2, "conduction_band_bottom_eV": 0.16}}, "host_static_permittivity_in_HSE06_principal_values": [16.0, 16.0, 16.0], "r²SCAN+rVV10": {"moments_and_shares": "within VASP's atomic spheres", "nearest_atoms_of_the_replaced_atom_Å": {"In": [2.82, 2.82, 2.82, 2.82]}, "by_charge": {"+1": {"no_atom_moved_in_this_functional": true, "nearest_atoms_Å": {"In": [2.79, 2.81, 2.82, 2.84]}, "guest_off_its_site_Å": 0.02, "largest_move_of_a_host_atom_Å": 0.03, "the_cell's_moment_μB": 0, "highest_filled_orbital": {"eV": -0.18, "percent_on_the_guest": 1}, "lowest_empty_orbital": {"eV": 0.83, "percent_on_the_guest": 11}}}}, "HSE06": {"moments_and_shares": "Hirshfeld's and Voronoi's, in our DFT code", "nearest_atoms_of_the_replaced_atom_Å": {"In": [2.82, 2.82, 2.82, 2.82]}, "by_charge": {"+1": {"no_atom_moved_in_this_functional": true, "nearest_atoms_Å": {"In": [2.79, 2.81, 2.82, 2.84]}, "guest_off_its_site_Å": 0.02, "largest_move_of_a_host_atom_Å": 0.03, "the_cell's_moment_μB": 0, "highest_filled_orbital": {"eV": -0.24, "percent_on_the_guest": 1}, "lowest_empty_orbital": {"eV": 1.18, "percent_on_the_guest": 10}}}}, "DD-RSH-CAM": {"moments_and_shares": "Hirshfeld's and Voronoi's, in our DFT code", "nearest_atoms_of_the_replaced_atom_Å": {"In": [2.82, 2.82, 2.82, 2.82]}, "by_charge": {"+1": {"no_atom_moved_in_this_functional": true, "nearest_atoms_Å": {"In": [2.79, 2.81, 2.82, 2.84]}, "guest_off_its_site_Å": 0.02, "largest_move_of_a_host_atom_Å": 0.03, "the_cell's_moment_μB": 0, "highest_filled_orbital": {"eV": -0.22, "percent_on_the_guest": 1}, "lowest_empty_orbital": {"eV": 1.19, "percent_on_the_guest": 10}}}}}, "structure": {"host": {"relaxed_in": "r²SCAN+rVV10", "relaxed_by": "our DFT code", "cell": {"a": 6.521}, "sites": [["In", "4a", 0, 0, 0], ["Sb", "4c", 0.25, 0.25, 0.25]], "starting_structure": "a measured one from the Crystallography Open Database"}, "defect_in_r²SCAN+rVV10": {"supercell_vectors_Å": [[9.781, 0.0, -9.781], [0.0, 9.781, -9.781], [9.781, 9.781, 0.0]], "the_16_nearest_atoms_from_the_guest_by_charge_Å": {"+1": [["In", -1.61, -1.6, -1.62], ["In", 1.63, -1.6, 1.63], ["In", 1.62, 1.65, -1.62], ["In", -1.63, 1.65, 1.63], ["Sb", -3.24, -3.23, 0.02], ["Sb", 3.25, -3.24, -0.02], ["Sb", -0.02, -3.24, 3.25], ["Sb", 0.02, -3.24, -3.25], ["Sb", 3.25, 0.0, -3.25], ["Sb", -3.25, 0.0, 3.25], ["Sb", -3.25, 0.04, -3.25], ["Sb", 3.26, 0.04, 3.26], ["Sb", -0.02, 3.27, -3.26], ["Sb", -3.26, 3.27, -0.02], ["Sb", 3.26, 3.27, 0.02], ["Sb", 0.02, 3.27, 3.26]]}}}, "notes": {"on all the methods": ["Charges from +1 to −1 were calculated, in a supercell of 54 atoms whose images lie 13.8 Å apart. There, at one mean-value k-point, away from Γ, VASP relaxed 13 defect structures with PBEsol, and then, with r²SCAN+rVV10, the best at each charge that the defect held. A relaxation stops, often at its first step in the second functional, once it is predicted to gain under 4 meV more in the first or 8 meV in the second (16 after its first step), and that gain is counted. One that runs out of steps may have up to 50 meV left. The size correction (after Kumagai and Oba) uses a static permittivity of 16.0, from our DFT code's perturbation theory with HSE06. That permittivity may not be converged. Of the structures in PBEsol, 4 began from random distortions, at a charge of +1. Where PBEsol left other forms near the best there, the lowest few were relaxed in r²SCAN+rVV10 too. That stage found no clearly lower state that is counted.", "At a charge of +1, it has 4 In at 2.79 to 2.84 Å, where Sb had 4 In at 2.82 Å.", "At a charge of −1 the extra electrons spread widely from each of the search's usual starting structures that settled in PBEsol, whose conduction band lies too low. So three distorted starting structures were relaxed again at a k-point where that band lies 0.62 eV higher. The lowest structure that kept those electrons localised wasn't the best at that charge back at the usual k-point. A DX centre isn't ruled out.", "With so narrow a gap in r²SCAN the bands are far from parabolic, so the band mass is rough, and so is a shallow level's depth.", "Only the nearest neighbours are listed, so longer bonds may be left out.", "Every value leaves out spin–orbit coupling.", "The host was relaxed with its symmetry kept. On a coarser k-mesh that both codes took, VASP's gap with the supercell's PAW files differs from our DFT code's in HSE06 by +0.021 eV (+5.8%), and in DD-RSH-CAM by +0.098 eV (+22.5%). The conduction-band bottom is set by our DFT code's gap, so depths below it from VASP's cells would change by as much against VASP's own.", "DD-RSH-CAM's share of exact exchange comes from the electronic permittivity in HSE06, since r²SCAN nearly closes the gap, and wasn't made self-consistent. Fitted to the screening in the random-phase approximation on r²SCAN's bands, its inverse range is 1.12 Å⁻¹.", "Spin–orbit coupling closes the host's gap in r²SCAN, or nearly does, and may invert its bands, so that gap's change may understate how far the edges move.", "The search can still miss a lower structure. In 91 settled defects of a random sample, twelve further random starting structures at each charge that they held lowered the least energy at some Fermi level by over 0.1 eV in 11, in r²SCAN's first supercell. The median of those falls was 0.4 eV (17% of the gap), and the largest 1.9 eV. Counting unstable charges too, 27 of 424 states fell by over 0.1 eV. This record's values include no such further random structures.", "To scale any error here, 0.1 eV is 28% of this crystal's gap in HSE06. The tests and other runs of ours that the methods' notes cite mostly used earlier builds of the programs."], "on r²SCAN+rVV10": ["Aligned by the mean electrostatic potential, HSE06's valence-band top lies 0.20 eV below r²SCAN+rVV10's, and its conduction-band bottom 0.05 eV above r²SCAN+rVV10's, whose gap is 0.11 eV with the supercell's settings. Spin–orbit coupling is left out, and may narrow that gap by up to a few tenths of an eV. Unless it is said below, a deep level stays put while those edges move, so its depth changes by that edge's shift.", "With r²SCAN+rVV10, VASP also relaxed the states that are stable or nearly so in a larger supercell, of 128 atoms whose images lie 18.4 Å apart, and corrected them likewise. That changed their energies by −0.03 eV at +1. In that cell they and the perfect crystal were last relaxed with four k-points in place of one, which by itself changed their energies by up to 0.01 eV. The results include those changes, while the structures are the first cell's. Any other charge takes the change of the nearest one that was repeated. Counting from the valence-band top, the first cell alone gave (+1/0) shallow, under 0.01 eV from the conduction-band bottom by a hydrogen-like model.", "The level (+1/0) is shallow: no deeper state of its electron was found by a search that began in PBEsol, and a hydrogen-like model with a calculated band mass of 0.045 free-electron masses binds it by under 0.01 eV.", "With the Fermi level at the valence-band top, the formation energy is 2.18 eV at a charge of −1. By these runs that charge is never stable, and in a larger cell the defect may not keep it.", "With the Fermi level less than 0.02 eV above the valence-band top its energy is below zero, so it would form until it had pushed the Fermi level back.", "The chemical potentials rest on energies at 0 K in r²SCAN+rVV10, by our DFT code, of the elements, the host and any competing phases, each relaxed within its symmetry and searched for lower magnetic states in small cells. Those phases were picked from lists of known and predicted crystals by earlier calculations and learned potentials' estimates, so one may have been missed. Unmeasured cells that seem to be only the host with a little of the guest weren't counted.", "The formation energy depends only on the difference between the two chemical potentials, and other pairs may give the same."], "on HSE06": ["Our DFT code then relaxed the perfect cell and three of the defect's structures in HSE06, on the same lattice but without dispersion forces. The perfect cell's atoms hardly moved. The valence-band top is the perfect cell's highest level, moved by HSE06's step from its k-point to the true top, and the gap of 0.4 eV is HSE06's by our DFT code. Spin–orbit coupling is left out, and may narrow that gap by up to a few tenths of an eV.", "At each structure's end our DFT code searched for a lower electronic state, with the net spin free. The atoms were held in that search, so it can miss a state that is lower only once they have moved. For the states that count it found none more than 0.03 eV lower.", "With r²SCAN+rVV10, VASP also relaxed the states that are stable or nearly so in a larger supercell, of 128 atoms whose images lie 18.4 Å apart, and corrected them likewise. That changed their energies by −0.03 eV at +1. In that cell they and the perfect crystal were last relaxed with four k-points in place of one, which by itself changed their energies by up to 0.01 eV. HSE06 wasn't run in that cell, and its energies at those charges are given the same changes. Any other charge takes the change of the nearest one that was repeated.", "As the Fermi level rises through the gap, the defect's charge goes from +1 to 0. (+1/0) is shallow: no deeper state of its electron was found, and a hydrogen-like model with a calculated band mass of 0.045 free-electron masses binds it by under 0.01 eV. No negative state was found to be stable in the gap.", "Counting from the valence-band top, the study from r²SCAN+rVV10's energies, in the same gap, has (+1/0) shallow, under 0.01 eV from the conduction-band bottom by a hydrogen-like model.", "The defect's own relaxation in HSE06 gained 0.00 eV at +1, 0.00 eV at 0 and 0.00 eV at −1.", "A shallow level's depth isn't the hybrid's own, since the model takes the mass and permittivity that the study in r²SCAN used."], "on DD-RSH-CAM": ["Our DFT code then relaxed the perfect cell and three of the defect's structures in DD-RSH-CAM, on the same lattice but without dispersion forces. The perfect cell's atoms hardly moved. The valence-band top is the perfect cell's highest level, moved by DD-RSH-CAM's step from its k-point to the true top, and the gap of 0.4 eV is DD-RSH-CAM's by our DFT code. Spin–orbit coupling is left out, and may narrow that gap by up to a few tenths of an eV. DD-RSH-CAM's share of exact exchange falls from 100% at short range to 7% at long range, which is the inverse of the crystal's electronic permittivity, and is half way between at 0.4 Å.", "At each structure's end our DFT code searched for a lower electronic state, with the net spin free. The atoms were held in that search, so it can miss a state that is lower only once they have moved. For the states that count it found none more than 0.03 eV lower.", "With r²SCAN+rVV10, VASP also relaxed the states that are stable or nearly so in a larger supercell, of 128 atoms whose images lie 18.4 Å apart, and corrected them likewise. That changed their energies by −0.03 eV at +1. In that cell they and the perfect crystal were last relaxed with four k-points in place of one, which by itself changed their energies by up to 0.01 eV. DD-RSH-CAM wasn't run in that cell, and its energies at those charges are given the same changes. Any other charge takes the change of the nearest one that was repeated.", "As the Fermi level rises through the gap, the defect's charge goes from +1 to 0. (+1/0) is shallow: no deeper state of its electron was found, and a hydrogen-like model with a calculated band mass of 0.045 free-electron masses binds it by under 0.01 eV. No negative state was found to be stable in the gap.", "Counting from the valence-band top, the study from r²SCAN+rVV10's energies, in HSE06's gap of 0.4 eV, has (+1/0) shallow, under 0.01 eV from the conduction-band bottom by a hydrogen-like model.", "The defect's own relaxation in DD-RSH-CAM gained 0.00 eV at +1, 0.00 eV at 0 and 0.00 eV at −1.", "A shallow level's depth isn't the hybrid's own, since the model takes the mass and permittivity that the study in r²SCAN used."]}, "run_times": ["HSE06 single point, with a search for lower states, in our DFT code (54 atoms): 195 s on 8 vCPUs (AMD EPYC).", "HSE06 relaxation, with a search for lower states, in our DFT code, 4 runs (54 atoms): 96 to 840 s each on 8 vCPUs (AMD EPYC, Intel Xeon).", "HSE06 band edges of the host in our DFT code (2 atoms): 6 s on 16 vCPUs (AMD EPYC).", "DD-RSH-CAM single point, with a search for lower states, in our DFT code (54 atoms): 255 s on 8 vCPUs (AMD EPYC).", "DD-RSH-CAM relaxation, with a search for lower states, in our DFT code, 4 runs (54 atoms): 141 to 590 s each on 8 vCPUs (AMD EPYC, Intel Xeon).", "DD-RSH-CAM band edges of the host in our DFT code (2 atoms): 6 s on 16 vCPUs (AMD EPYC).", "HSE06 single point of a reference in our DFT code, 2 runs (2 to 3 atoms): 17 to 18 s each on 8 vCPUs (AMD EPYC).", "r²SCAN+rVV10 single point, with a search for lower states, in our DFT code, 2 runs (54 atoms): 69 to 203 s each on 8 vCPUs (AMD EPYC, Intel Xeon).", "r²SCAN+rVV10 single point of a reference in our DFT code, 2 runs (2 to 3 atoms): 3 to 10 s each on 8 vCPUs (AMD EPYC)."]}